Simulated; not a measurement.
{"formula": "Tm2Fe3Si5", "space_group": "P4/mnc", "property": "relaxed structure and formation energy", "method": {"name": "r²SCAN", "program": "our DFT code", "known_error": "On magnetic metals in our tests, it missed measured formation enthalpies by 0.08 eV per atom and volumes by 2% on average. Its competing phases and elements may have used any of our builds. Put on one zero, their energies agreed within 0.13 meV per atom in nine of ten, but about one magnetic run in fifty ended in another state."}, "notes": ["A learned potential took the relaxation's first steps, and DFT finished it. No distortion of lower symmetry was looked for, except any that an order of spins or orbitals brings, so the crystal may be unstable against one.", "The hull is built from a list of measured and predicted phases of these elements, in the same method. Most of those were relaxed by a learned potential and then loosely by DFT, which in a few left the potential's cell as it was.", "A label such as Fe1 counts that element's sites, in the structure's order.", "Tm is calculated as trivalent, with its 4f electrons held in the core, so their moment and levels are left out. Its PAW file is pslibrary's, regenerated with an added f projector that was set by agreement with VASP.", "Holding 4f in the core leaves false steps in formation energy from one lanthanide to the next. The energy above the hull mostly cancels these steps. r²SCAN puts the magnetic metals Cr, Fe and Co too low in energy beside many of their compounds, so one that has been made can seem unstable, most of all where that element is among its competing phases. In our tests, the formation energies of CoSb, Co₂P, Zr₂Co, HfCo₂, FeGe, FeSi and Cr₃Si lay about 0.1 to 0.2 eV per atom above measured ones, but those of Pt's alloys with Cr or Fe (CrPt₃, FePt, FePt₃ and Fe₃Pt) lay about as far below. A frozen 4f shell overstates the lanthanides' contraction.", "r²SCAN can give a metal moments that are too large, or that the real one lacks, and can choose the wrong order."], "caution": "Some of these results are doubtful; see the notes after them.", "values": {"formation_energy_eV_per_atom": -0.575, "energy_above_hull_meV_per_atom": 0, "band_gap_eV": 0.0, "states_at_fermi_level_per_eV_per_atom": 0.29, "unenhanced_sommerfeld_coefficient_mJ_per_K2_per_mol_of_atoms": 0.69, "density_g_per_cm3": 7.56, "volume_Å3_per_atom": 14.19, "magnetic_order_without_4f_moments": "antiferromagnetic", "kind_of_order_is_decided_in_this_method": false, "net_moment_without_4f_moments_μB_per_formula_unit": 0.0, "dimensions_of_bonding": 3, "is_polar": false, "nearest_neighbours_Å": {"Fe–Si": 2.29, "Tm–Si": 2.72}, "neighbours": {"Tm": "9 Si at 2.72 to 2.99 Å, 5 Fe (2 at 3.05, 2 at 3.09 and 1 at 3.37 Å) and 2 Tm at 3.58 Å [2 more Fe at 3.48 Å]", "Fe1": "6 Si (4 at 2.29 and 2 at 2.58 Å), 2 Fe at 2.71 Å and 4 Tm at 3.09 Å", "Fe2": "6 Si (4 at 2.33, 1 at 2.34 and 1 at 2.38 Å), 2 Fe at 2.76 Å and 2 Tm at 3.05 Å", "Si1": "4 Fe at 2.33 Å, 1 Si at 2.53 Å and 4 Tm at 2.91 Å [1 more Si at 2.89 Å]", "Si2": "3 Fe (2 at 2.33 and 1 at 2.58 Å), 4 Si (2 at 2.45 and 2 at 2.71 Å) and 4 Tm at 2.99 Å", "Si3": "4 Fe (2 at 2.29, 1 at 2.34 and 1 at 2.38 Å), 2 Si at 2.45 Å and 3 Tm (1 at 2.72 and 2 at 2.88 Å)"}, "lowest_mixture_of_other_formulas": [{"formula": "TmFeSi2", "space_group": "P2_1/m", "share_of_atoms": 0.6, "formation_energy_eV_per_atom": -0.624, "structure_is_by_analogy": true}, {"formula": "TmFe2Si2", "space_group": "I4/mmm", "share_of_atoms": 0.25, "formation_energy_eV_per_atom": -0.587, "structure_is_from": "the Materials Project"}, {"formula": "FeSi2", "space_group": "Cmce", "share_of_atoms": 0.15, "formation_energy_eV_per_atom": -0.284, "structure_is_from": "the Materials Project"}], "energy_above_that_mixture_meV_per_atom": -11}, "measured": ["The measured magnetic order of its Tm atoms is antiferromagnetic, down to 0.1 K, by ac susceptibility and heat capacity, on a single crystal (Singh and Ramakrishnan, arXiv:0801.0567, 2008). The calculation holds the 4f electrons of Tm in the core, and so leaves out their moments.", "The measured Néel temperature of its Tm atoms is 1.15 K, by ac susceptibility, on a single crystal (Singh and Ramakrishnan, arXiv:0801.0567, 2008). The calculation holds the 4f electrons of Tm in the core, and so leaves out their moments.", "The measured resistivity is 233 μΩ cm, along a, with the current along a, at 300 K, by a four-probe method, on a single crystal (Singh and Ramakrishnan, arXiv:0801.0567, 2008).", "A real order can be non-collinear, or repeat over a longer distance than any of the few arrangements that are calculated.", "Measured: band gap 0 eV (Sc2Fe3Si5 type, a metal, no gap)."], "structure": {"cell": {"a": 10.24, "c": 5.414}, "sites": [["Tm", "8h", 0.0687, 0.2373, 0], ["Fe", "4d", 0, 0.5, 0.25], ["Fe", "8h", 0.3549, 0.6241, 0], ["Si", "4e", 0, 0, 0.2668], ["Si", "8g", 0.1779, 0.6779, 0.25], ["Si", "8h", 0.1794, 0.4784, 0]], "relaxed_in": "r²SCAN", "before_relaxation": {"source": "a calculated one from the Materials Project", "space_group": "P4/mnc", "cell": {"a": 10.242, "c": 5.384}, "sites": [["Tm", "8h", 0.0695, 0.2369, 0], ["Fe", "4d", 0, 0.5, 0.25], ["Fe", "8h", 0.3557, 0.6233, 0], ["Si", "4e", 0, 0, 0.2651], ["Si", "8g", 0.1776, 0.6776, 0.25], ["Si", "8h", 0.1802, 0.4779, 0]]}}, "notes_on_the_results": {"notes": ["The states at the Fermi level are averaged over about 0.1 eV. Its bands overlap so little that this average may be what gives it most of them, so they and the Sommerfeld coefficient are only rough.", "The formation energy is relative to hcp Tm (taken without spin, though weak 5d moments would lower that metal by about 25 meV per atom in r²SCAN with 4f frozen), ferromagnetic bcc Fe and diamond Si.", "Another structure of this formula, one built by analogy with a form of Tm₂Ni₃Si₅, in space group Ibam, lies 10 meV per atom above the crystal.", "The relaxed crystal is itself among the listed phases, one from the Materials Project, and the Materials Project or the COD lists a sample in its space group.", "The magnetic order is undecided, since the lowest states are too close to rank with confidence.", "In its magnetic order, a distortion shifts atoms by up to 0.02 Å, which is averaged out in the structure that is given.", "It has no gap, as the valence and conduction bands overlap, by at least 0.10 eV."]}, "run_times": {"relaxation_and_ground_state": ["The learned potential PET-OMat, first guess at the structure, which DFT may not use (40 atoms): 12 s on 4 vCPUs (AMD EPYC).", "Our DFT code, r²SCAN single point, 52 runs: from 11 s (40 atoms, 80 k-points, light settings) to 5.5 min (40 atoms, 160 k-points, spin-polarised) on 16 vCPUs, summing to 67 min.", "Our DFT code, r²SCAN relaxation, 5 runs (40 atoms, spin-polarised): from 60 s (72 k-points, 6 steps) to 3.4 min (160 k-points, 5 steps) on 16 vCPUs (AMD EPYC), summing to 9.2 min.", "Our DFT code, r²SCAN single point, 6 runs (40 atoms, 80 k-points, spin-polarised, light settings): 2.7 to 10 min each on 16 vCPUs (AMD EPYC), summing to 32 min.", "Our DFT code, r²SCAN single point (40 atoms, 80 k-points, spin-polarised, light settings): 14 min on 32 vCPUs (Intel Xeon).", "Our DFT code, r²SCAN single point with band energies, 3 runs (40 atoms, 160 k-points, spin-polarised): from 2.2 min (bands at 36 k-points) to 4.0 min (bands at 111 k-points) on 16 vCPUs (AMD EPYC), summing to 8.9 min.", "Together these used 38 vCPU-hours."]}}